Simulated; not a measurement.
{"film": "NbSi2", "face": "NbSi₂(10-12)", "precursor": "NbBr5", "co_reactants": ["SiH4"], "about": "A calculated cycle of thermal atomic layer deposition (ALD), in growth on one face of the film itself, so it says nothing of nucleation on another material. Its values are calculated, and use a measurement only where they say so. The precursor and the process may never have been tried, and volatility wasn't calculated. * marks an adsorbed species, (g) a gas and (s) a solid. Formulas show which atoms are joined, and no multiple bonds.", "caveat": "In rev-vdW-DF2's tests of this slab with Cl, CO and an adatom, a finer k-mesh than the energies' moved an energy of adsorption by up to 0.006 eV (0.5%), a wider cell (where the site was the same) by 0.01 eV (1.0%), and more held layers by 0.03 eV (2.5%), where the percentages are of those energies' mean size.", "series": ["Thermal ALD on NbSi₂(10-12) with SiH4, in which the metal's precursor changes", "Thermal ALD on NbSi₂(10-12) from NbBr5, in which the co-reactant changes", "Thermal ALD from NbBr5 and SiH4, in which the film or its face changes"], "conditions": "NbBr5 at 10 Pa for 2 s, then SiH4 at 100 Pa for 10 s, each followed by 5 s in vacuum.", "method": {"slab": "The slab was cut from the crystal at rev-vdW-DF2's lattice (a = 4.810, c = 6.607 Å), and is 7.6 Å thick, with its lowest 52% of atoms held and Si outermost. In rev-vdW-DF2 it had the lowest surface energy, by only 1 to 3%, of 24 endings of 6 low-index faces that aren't polar, each in its smallest cell, at chemical potentials midway between those of the film's equilibria with its two neighbouring solids.", "dft": "Plane-wave PAW DFT in our DFT code. Each adsorbed fragment and each step was calculated alone on a slab about 11 to 14 Å wide. Learned potentials proposed poses and paths, and rev-vdW-DF2 gave the structures and the adsorbates' harmonic vibrations. r²SCAN+rVV10, optB88-vdW and RPBE are single points on those. optB88-vdW is close kin to rev-vdW-DF2, so their agreement shows little. RPBE has no dispersion, and can leave a molecule unbound on those structures, which acts as a false barrier to its landing, so its kinetics means little for bulky precursors.", "network": "The steps were listed by rule: the loss of each ligand, the scissions of small fragments, chosen transfers of H and of ligands, and the ways to volatile products. A step outside that list may be faster. A metal complex or silane that any of our cycles doses is taken only in the pose in which it lands, even where a step makes it on the face. Some have a form that is lower by 0.2 to about 2 eV, so such a step can be far too slow.", "rates": "Harmonic transition-state theory, on the adsorbates' own modes less a saddle's lowest, with those under 50 cm⁻¹ raised to that, and ideal gases with their full entropy. There's no tunnelling, and equivalent paths count once. Diffusion and a molecule's landing in its adsorbed state are assumed to have no barrier. An atom joins or leaves a solid, with no barrier, as a bare adatom. On a flat face a lone one usually lies well above the solid, so the last ligand may leave more easily at a real step or island. A metal atom can also do so with one of the face's O, as at a kink, and in a further run with one halogen. Either can give etching, which may or may not be real. Where DFT's layers of a compound film's own elements, or of Al or Zn, gather into islands, atoms also pass straight between those and the solids, which can speed etching as well as growth, though a step's values are a lone adatom's. Other atoms first have to leave theirs.", "simulation": "Our own mean-field rate equations, with 15 sites a nm² and nothing fitted to measurements, ran from the clean face for up to 100 cycles. Residues can go on building up for thousands, so even a growth that isn't marked as still changing may later fall, or stop. By-products never return, one with a metal, Si or B but no C or H leaves no faster than its vapour pressure in that functional allows (where it isn't also a reactant, and the calculated solids and 100 Pa of O2 can make it up; RPBE's is often many powers of ten above the others', and can give false etching), and the face keeps its structure. In a cycle, residues stay on top and block the face, and a solid that their chemical potentials favour is only noted. The precursor was also run by itself, on the steps that all its cycles on this face share, and once more with its metal's carbides, nitrides, oxides and phosphides free to grow and one atomic layer of the film within reach. Any carbon of its own can also become graphite, with no barrier, in a third such run, and in no other. In those three its own O, and its N except on a nitride, are crowded as its other fragments are. No other solid has a surface of its own, so the model can miss the growth of an oxide that ends a real window. The cycles ended sooner only where they repeated exactly, or were very slow to integrate. Any others are marked as still changing if their deposit varied by over 5% plus 0.005 atoms a nm² in the last 30, unless they swing. A swing's mean can depend on the time steps. The metal and each calculated compound of the film's two elements can grow, with no barrier to nucleation or to mixing, though a bare metal atom reaches a compound only through its pure solid, and one atomic layer of the earlier film can react in each cycle, or in the whole of a reactant's run by itself. Many windows rest on that depth. Si or B that nothing takes up stays adsorbed, so its dose limits itself by assumption. Bare foreign adatoms that are under 1e-20 a site name no solid, unless the face also holds islands of them, or bare carbon chains.", "crowding": "A fragment's binding weakens as in DFT's layers of it, or of one with the same two or more atoms other than H, and steeply beyond the densest, which a small cell can make too sharp for a large ligand. Any other, and NH3, is raised by the layer's spreading pressure times its van der Waals footprint, and if it's volatile by at most its binding. Any attraction in DFT's layers is left out, unless single atoms gather into islands. A gas with a calculated vapour pressure counts as volatile above 1e-4 Pa, a sharp switch that can itself start or stop the growth. Only this cycle's own layers lend their curves, so another cycle on this face may crowd the same fragment differently. A molecule that may lie on top of the layer takes almost no room, so one that evaporates slowly can pile up past a layer. A metal complex's saddle is raised as its reactants are, and any other by the mean of its two sides. There are no hydrogen bonds between unlike species, so NH3 and H2O are hindered too much. In 5678 of our rev-vdW-DF2 calculations of a fragment or a saddle in a layer of another, made after this rule was chosen, the mean rise was 0.52 eV, and 0.80 eV by this rule, whose mean error was 0.50 eV (77% of the rises' mean size). 40% of those layers were of O, CO, Cl or F, and 75% on pure metals. A full layer can jam, since a step's products need their whole size in it, which can give a false lack of growth. Growth can be very sensitive to those sizes: making one residue 7% smaller cut one cycle's a hundredfold, and giving fragments that differ only in H their own sizes, in place of one, moved some onsets by over 200 K, in several functionals alike. The model also assumes that H crowds only H, that bare metal atoms crowd only each other, that a co-reactant's own O, N, halogen, Si, B, Al or Zn species crowd only each other (but for O beside a halide or oxide precursor), and that all the rest crowd each other. In DFT's layers those groups do crowd each other. The assumption stands in for a real layer's defects and for reactions on top of it, so the groups' amounts can add up to more than a real face holds. One further run has a single group."}, "checks_against_measurements": ["This model missed our pass mark against published processes (70% of each outcome right, and temperatures within 50 K, better than guessing their median and 75% in order). So did an earlier version, whose cases guided its changes. It ran at its own doses, on flat faces, and is fitted to no case, but wasn't built blind to any. Growth counted, self-limited or not, at any temperature that the paper tried, unless one foreign solid stayed favoured. The figures are rev-vdW-DF2's. Its new cases are too few for a pass. Of 6 processes that grew the metal, it grew it in 3, but all of those are just old cases with one more dose. In 6 that grew an oxide or a nitride, it grew no metal, but nothing else either. For 7 precursors, its temperatures of decomposition were a mean 219 K from the published ones (42% of the absolute temperature; +162 K with its sign), or 120 K (23%; +40 K) if their carbon can become graphite, against 85 K for guessing their median. Many of the published ones are only upper bounds, and one is disputed. On the old cases, which are no test of the changes, it grew the metal in 19 of the 24 that did (RPBE in 4, and rev-vdW-DF2 in 2 if every adsorbate crowds every other), and wrongly in 3 of the 11 that didn't. It was off by 78 K (16%; +58 K) in 18 lowest reported temperatures of growth, against 47 K for guessing, and by 267 K (50%; +255 K) in 8 of decomposition, or 126 K (24%; +37 K) with graphite, against 86 K. Temperatures outside 50 to 650 °C count as those ends, and without graphite 9 of the 15 precursors didn't decompose below 650 °C. Most of the processes that grew the metal burn the ligands of Ru, Rh or Ir, and none confirms the model's growth from a chloride, or of a silicide or an aluminide.", "Against the tabulated enthalpies of 26 whole reactions of 12 precursors (halides, carbonyls and RuO₄), for each molecule of precursor, the mean absolute error was 1.57 eV (47% of the mean size) in rev-vdW-DF2, 1.59 (47%) in r²SCAN+rVV10, 1.94 (57%) in optB88-vdW and 1.76 (52%) in RPBE. Every one was too far uphill in every method, so the methods' spread doesn't show this error. VASP repeated three of them in all but RPBE, and was a further 0.05 to 0.36 eV uphill (2% to 13% of the error). In rev-vdW-DF2, 93 differences between them of over 0.3 eV (5.1 on average) were 15% off, and 95% had the right sign. So rev-vdW-DF2 missed our pass mark (0.5 eV and 15%). For 3 that burn two precursors' ligands, the mean absolute error was 5.53 eV (8.9% of the mean size) in rev-vdW-DF2, 4.46 (7.1%) in r²SCAN+rVV10, 5.67 (9.1%) in optB88-vdW and 4.88 (7.8%) in RPBE. So rev-vdW-DF2 missed our pass mark (the same).", "Against 15 barriers of small molecules on Ru, Rh, Ir and NiAl, derived from measurements (three are those of functionals that match molecular beams, one of them RPBE), the mean absolute error was 0.41 eV (46% of the mean size) in rev-vdW-DF2, 0.50 (55%) in r²SCAN+rVV10, 0.35 (39%) in optB88-vdW and 0.16 (18%) in RPBE. On average rev-vdW-DF2 put the 7 from the gas 0.56 eV (77%) too low, the 5 splittings on the surface 0.29 eV (31%) too low and the 3 recombinations 0.28 eV (22%) too high. In rev-vdW-DF2, 29 differences between them of over 0.2 eV (0.87 on average) were 58% off, and 86% had the right sign. So rev-vdW-DF2 missed our pass mark (0.2 eV and 25%, with differences under 50% off and 85% right in sign). RPBE met it. Trends between faces are barely tested. No measured case had a halogen, a precursor or a large ligand, or was on Mo or a silicide.", "Against 9 binding energies of H, O and small molecules on Ru, Rh and Ir, derived from measurements, the mean absolute error was 0.33 eV (29% of the mean size) in rev-vdW-DF2, 0.49 (43%) in r²SCAN+rVV10, 0.33 (29%) in optB88-vdW and 0.29 (25%) in RPBE. In rev-vdW-DF2, all of them were too strong. RPBE's error is mostly that of NH₃ and two alkanes, which it binds too weakly or not at all. In rev-vdW-DF2, 7 differences between them of over 0.2 eV (0.61 on average) were 25% off, and 100% had the right sign. So rev-vdW-DF2 missed our pass mark (0.2 eV and 25%, with differences under 50% off and 85% right in sign). Trends between faces are barely tested. No measured case had a halogen, a precursor or a large ligand, or was on Mo or a compound."], "this_network": {"fragments": 26, "steps": {"with a saddle": 26, "with no saddle on their lowest proposed path": 5, "with an estimated top": 3, "dropped, since a fragment of theirs falls apart by itself": 1}, "layers": 6}, "how_steps_are_given": "Each functional's list is the reaction energy and the barrier (electronic, in eV), and log10 of the rate constant per second at 200, 300 and 400 °C. All are for the bare face, and count from reactants that lie apart, so crowding changes them. A rate is the constant times each reactant's coverage, and a landing's is for one site at its dose's pressure. The bonds and the prefactor are rev-vdW-DF2's, and the prefactor goes with the electronic barrier at 300 °C. The lists of fastest steps rank only scissions, chosen transfers and desorption, and not additions or most other reverse steps, which may be faster.", "cycle": {"simulation": "rev-vdW-DF2's at 75 °C", "outcome": "self-limited growth", "its last cycle's balance for each Nb atom, to two figures, without traces but with side reactions, which an endless supply of gas can make huge": "8.1 NbBr5(g) + 14 SiH4(g) → 0.01 Nb5Si3(s) + 0.94 NbSi2(s) + 7.1 NbBr4(g) + 12 SiH3Br(g) + 9.9 H2(g)", "doubt": "For its gases to leave at 75 °C, the model's crowding has to weaken their binding: NbBr4's by at least 1.9 eV. On a real face they may stay, or react in another way.", "route": "One closed route along that cycle's net flows, for one unit of NbSi2. Others run beside it, so its net reaction needn't be the balance.", "net": {"reaction": "NbBr5(g) + 7 SiH4(g) → NbSi2(s) + 5 SiH3Br(g) + 13/2 H2(g)", "electronic energy, and free energy at 200, 300 and 400 °C with each gas at 1 bar, in eV": {"rev-vdW-DF2": [-2.05, -4.12, -4.51, -4.92], "r²SCAN+rVV10": [-2.01, -4.08, -4.48, -4.89], "optB88-vdW": [-1.41, -3.48, -3.88, -4.29], "RPBE": [-1.56, -3.63, -4.02, -4.43]}, "agreement": "The functionals agree on the sign at 300 °C, where they differ by up to 0.63 eV, or 15% of its mean size.", "by_other_methods": {"about": "Enthalpy at 298 K, partly from measurement. The gases and the solid's free atoms are in each method, in Gaussians, with rev-vdW-DF2's vibrations. The atoms condense by their elements' measured enthalpies of sublimation (CRC Handbook, 2000), and a compound forms from its elements in rev-vdW-DF2. It has no spin–orbit coupling, whose lowering of a heavy atom would put deposition further downhill. No rate or simulation uses it. Against the tabulated enthalpies of 12 reductions of gaseous halides and oxides by H₂, the mean absolute error was 0.46 eV (20% of the mean size) in ωB97M-V, 0.55 (23%) in ωB97M(2) and 0.35 (15%) in CCSD(T). So ωB97M-V missed our pass mark (0.5 eV and 15%). On the 26 reactions by which the slabs' methods were checked, the mean absolute error was 0.72 eV (21% of the mean size) in ωB97M-V, 0.85 (25%) in ωB97M(2) and 0.32 (9.4%) in CCSD(T). On the 3 that burn ligands, the mean absolute error was 1.68 eV (2.7% of the mean size) in ωB97M-V, 1.68 (2.7%) in ωB97M(2) and 0.32 (2.1%) in CCSD(T) (on the 1 that gave a value). No scored case had Rh or Ir.", "enthalpy_at_25_°C_eV": {"CCSD(T)": -3.19, "ωB97M-V": -3.49, "ωB97M(2)": -2.86}}}, "doses": [{"dose": "NbBr5", "sum": "NbBr5(g) + 2 SiH* → NbBr3* + 2 SiBr* + 2 H*", "steps": [{"step": "NbBr5(g) → NbBr5*", "rev-vdW-DF2": [-2.9, 0.0, 3.6, 3.5, 3.5], "r²SCAN+rVV10": [-2.97, 0.0, 3.6, 3.5, 3.5], "optB88-vdW": [-2.74, 0.0, 3.6, 3.5, 3.5], "RPBE": [-1.08, 0.0, 3.6, 3.5, 3.5]}, {"step": "NbBr5* → NbBr4* + Br*, with no saddle by assumption", "note": "Many starts of NbBr5* fell apart as they relaxed on the learned potential PET-MAD, so the simulation lets it split and rejoin with no saddle, beside any path that has one. DFT didn't test that.", "reaction_energy_eV": {"rev-vdW-DF2": -0.97, "r²SCAN+rVV10": -1.09, "optB88-vdW": -0.92, "RPBE": -1.0}}, {"step": "NbBr4* → NbBr3* + Br*", "rev-vdW-DF2": [-0.6, 0.13, 11.1, 11.3, 11.5], "r²SCAN+rVV10": [-0.83, 0.11, 11.3, 11.5, 11.7], "optB88-vdW": [-0.65, 0.14, 11.1, 11.3, 11.5], "RPBE": [-0.64, 0.12, 11.3, 11.5, 11.6], "bonds_at_the_saddle": "Nb–Br 3.33 Å", "log10_prefactor": 12.5}, {"step": "SiH2Br* → SiHBr* + H*", "times": "2", "note": "In DFT further bonds parted beyond its top.", "rev-vdW-DF2": [-0.35, 0.04, 13.0, 13.1, 13.1], "r²SCAN+rVV10": [-0.4, 0.04, 13.0, 13.1, 13.1], "optB88-vdW": [-0.36, 0.06, 13.0, 13.1, 13.1], "RPBE": [-0.34, 0.04, 13.0, 13.1, 13.1], "bonds_at_the_saddle": "Si–H 1.99 Å", "log10_prefactor": 13.4}, {"step": "SiHBr* → SiBr* + H*", "times": "2", "rev-vdW-DF2": [-0.45, 0.02, 13.0, 13.1, 13.1], "r²SCAN+rVV10": [-0.53, 0.02, 13.0, 13.1, 13.1], "optB88-vdW": [-0.45, 0.04, 13.0, 13.0, 13.1], "RPBE": [-0.44, 0.02, 13.0, 13.1, 13.1], "bonds_at_the_saddle": "Si–H 1.94 Å", "log10_prefactor": 13.2}, {"step": "SiH* + H* → SiH2*", "times": "2", "rev-vdW-DF2": [0.38, 0.41, 8.9, 9.7, 10.3], "r²SCAN+rVV10": [0.47, 0.48, 8.0, 8.9, 9.6], "optB88-vdW": [0.39, 0.43, 8.8, 9.6, 10.2], "RPBE": [0.31, 0.39, 9.3, 10.0, 10.4], "bonds_at_the_saddle": "Si–H 1.97 Å", "log10_prefactor": 13.3}, {"step": "SiH2* + Br* → SiH2Br*", "times": "2", "note": "Its lowest proposed path had no saddle. Any further barrier is the height of a pose on that path over the lowest one.", "rev-vdW-DF2": [0.6, 0.76, 4.2, 5.6, 6.6], "r²SCAN+rVV10": [0.63, 0.9, 2.8, 4.5, 5.6], "optB88-vdW": [0.6, 0.7, 4.8, 6.2, 7.1], "RPBE": [0.55, 0.79, 3.9, 5.4, 6.4], "log10_prefactor": 12.3}]}, {"dose": "SiH4", "sum": "NbBr3* + 7 SiH4(g) + 2 SiBr* + 2 H* → NbSi2(s) + 5 SiH3Br(g) + 13/2 H2(g) + 2 SiH*", "steps": [{"step": "NbBr3* → NbBr2* + Br*", "rev-vdW-DF2": [-0.19, 0.36, 9.0, 9.7, 10.2], "r²SCAN+rVV10": [-0.04, 0.56, 6.9, 7.9, 8.6], "optB88-vdW": [-0.11, 0.38, 8.8, 9.5, 10.0], "RPBE": [0.16, 0.31, 9.6, 10.1, 10.5], "bonds_at_the_saddle": "Nb–Br 3.38 Å", "log10_prefactor": 12.8}, {"step": "NbBr2* → NbBr* + Br*", "rev-vdW-DF2": [-0.02, 0.38, 9.0, 9.7, 10.2], "r²SCAN+rVV10": [-0.15, 0.32, 9.6, 10.2, 10.6], "optB88-vdW": [-0.01, 0.38, 9.0, 9.7, 10.2], "RPBE": [-0.54, 0.0, 13.0, 13.1, 13.1], "bonds_at_the_saddle": "Nb–Br 3.42 Å", "log10_prefactor": 13.0}, {"step": "SiH4(g) → SiH4*", "times": "7", "rev-vdW-DF2": [-0.85, 0.0, 5.2, 5.1, 5.1], "r²SCAN+rVV10": [-0.91, 0.0, 5.2, 5.1, 5.1], "optB88-vdW": [-0.69, 0.0, 5.2, 5.1, 5.1], "RPBE": [-0.22, 0.0, 4.1, 3.8, 3.6]}, {"step": "NbBr* → Nb* + Br*", "rev-vdW-DF2": [0.74, 1.02, 1.5, 3.4, 4.7], "r²SCAN+rVV10": [0.55, 1.09, 0.8, 2.8, 4.3], "optB88-vdW": [0.78, 1.05, 1.2, 3.2, 4.5], "RPBE": [0.98, 1.2, -0.4, 1.8, 3.4], "bonds_at_the_saddle": "Nb–Br 3.50 Å", "log10_prefactor": 12.4}, {"step": "SiH4* → SiH3* + H*", "times": "7", "rev-vdW-DF2": [-0.51, 0.03, 13.0, 13.1, 13.1], "r²SCAN+rVV10": [-0.61, 0.04, 13.0, 13.1, 13.1], "optB88-vdW": [-0.59, 0.05, 13.0, 13.0, 13.1], "RPBE": [-0.5, 0.04, 13.0, 13.1, 13.1], "bonds_at_the_saddle": "Si–H 1.98 Å", "log10_prefactor": 13.3}, {"step": "SiH3* → SiH2* + H*", "times": "7", "rev-vdW-DF2": [-0.4, 0.15, 12.4, 12.5, 12.6], "r²SCAN+rVV10": [-0.42, 0.2, 11.9, 12.1, 12.3], "optB88-vdW": [-0.23, 0.34, 10.4, 10.9, 11.2], "RPBE": [-0.38, 0.17, 12.2, 12.3, 12.5], "bonds_at_the_saddle": "Si–H 2.27 Å", "log10_prefactor": 13.9}, {"step": "SiH2* → SiH* + H*", "times": "4", "rev-vdW-DF2": [-0.38, 0.03, 13.0, 13.1, 13.1], "r²SCAN+rVV10": [-0.47, 0.01, 13.0, 13.1, 13.1], "optB88-vdW": [-0.39, 0.04, 13.0, 13.1, 13.1], "RPBE": [-0.31, 0.08, 12.7, 12.8, 12.8], "bonds_at_the_saddle": "Si–H 1.97 Å", "log10_prefactor": 13.3}, {"step": "SiH2* + Br* → SiH2Br*", "times": "3", "values": "as above"}, {"step": "SiH* → Si* + H*", "times": "2", "rev-vdW-DF2": [0.01, 0.75, 6.1, 7.4, 8.3], "r²SCAN+rVV10": [0.0, 0.91, 4.4, 6.0, 7.1], "optB88-vdW": [-0.05, 0.79, 5.7, 7.1, 8.1], "RPBE": [0.01, 0.77, 5.9, 7.2, 8.2], "bonds_at_the_saddle": "Si–H 1.95 Å", "log10_prefactor": 14.0}, {"step": "SiBr* + H* → SiHBr*", "times": "2", "rev-vdW-DF2": [0.45, 0.47, 8.4, 9.3, 9.9], "r²SCAN+rVV10": [0.53, 0.55, 7.6, 8.6, 9.4], "optB88-vdW": [0.45, 0.49, 8.4, 9.2, 9.9], "RPBE": [0.44, 0.46, 8.4, 9.3, 10.0], "bonds_at_the_saddle": "Si–H 1.94 Å", "log10_prefactor": 13.4}, {"step": "SiHBr* + H* → SiH2Br*", "times": "2", "note": "In DFT further bonds parted beyond its top.", "rev-vdW-DF2": [0.35, 0.39, 8.8, 9.6, 10.1], "r²SCAN+rVV10": [0.4, 0.43, 8.4, 9.2, 9.8], "optB88-vdW": [0.36, 0.42, 8.7, 9.5, 10.1], "RPBE": [0.34, 0.38, 9.0, 9.7, 10.3], "bonds_at_the_saddle": "Si–H 1.99 Å", "log10_prefactor": 13.1}, {"step": "SiH2Br* + H* → SiH3Br*", "times": "5", "rev-vdW-DF2": [0.54, 0.54, 7.1, 8.2, 9.1], "r²SCAN+rVV10": [0.64, 0.64, 6.0, 7.4, 8.3], "optB88-vdW": [0.47, 0.47, 7.9, 8.9, 9.6], "RPBE": [0.47, 0.49, 7.9, 8.9, 9.6], "bonds_at_the_saddle": "Si–H 1.89 Å", "log10_prefactor": 13.0}, {"step": "SiH3Br* → SiH3Br(g)", "times": "5", "rev-vdW-DF2": [1.01, 1.01, 6.2, 8.0, 9.2], "r²SCAN+rVV10": [1.03, 1.03, 6.0, 7.9, 9.1], "optB88-vdW": [0.85, 0.85, 7.9, 9.4, 10.4], "RPBE": [0.23, 0.23, 13.0, 13.1, 13.1], "log10_prefactor": 16.9}, {"step": "2 H* → H2*", "times": "13/2", "note": "Its top is the highest of several saddles.", "rev-vdW-DF2": [0.68, 1.35, -0.7, 1.9, 3.7], "r²SCAN+rVV10": [0.78, 1.51, -2.5, 0.4, 2.5], "optB88-vdW": [0.68, 1.31, -0.3, 2.2, 4.0], "RPBE": [0.61, 1.27, 0.1, 2.6, 4.3], "bonds_at_the_saddle": "H–H 0.77 Å", "log10_prefactor": 13.7}, {"step": "H2* → H2(g)", "times": "13/2", "rev-vdW-DF2": [0.23, 0.23, 13.0, 13.1, 13.1], "r²SCAN+rVV10": [0.3, 0.3, 12.4, 12.8, 13.1], "optB88-vdW": [0.16, 0.16, 13.0, 13.1, 13.1], "RPBE": [0.02, 0.02, 13.0, 13.1, 13.1], "log10_prefactor": 15.1}, {"step": "Nb* → Nb(s)", "reaction_energy_eV": {"rev-vdW-DF2": -0.3, "r²SCAN+rVV10": 0.05, "optB88-vdW": -0.34, "RPBE": -0.16}}, {"step": "1/2 Nb(s) + Si* → 1/2 NbSi2(s)", "times": "2", "reaction_energy_eV": {"rev-vdW-DF2": -0.68, "r²SCAN+rVV10": -0.78, "optB88-vdW": -0.56, "RPBE": -0.66}}]}]}, "competing_reactions": {"fastest_steps_of_each_reactant_and_ligand": {"NbBr5*": [{"step": "NbBr5* → NbBr4* + Br*, with no saddle by assumption", "values": "as above"}, {"step": "NbBr5* → NbBr4* + Br*", "rev-vdW-DF2": [-0.97, 0.13, 11.3, 11.5, 11.7], "r²SCAN+rVV10": [-1.09, 0.11, 11.5, 11.7, 11.9], "optB88-vdW": [-0.92, 0.13, 11.3, 11.6, 11.7], "RPBE": [-1.0, 0.12, 11.5, 11.7, 11.8], "bonds_at_the_saddle": "Nb–Br 3.16 Å", "log10_prefactor": 12.7}, {"step": "NbBr5* + Si* → NbBr4* + SiBr*", "note": "In DFT further bonds parted beyond its top.", "rev-vdW-DF2": [-0.81, 0.44, 8.2, 9.0, 9.6], "r²SCAN+rVV10": [-0.91, 0.48, 7.8, 8.7, 9.3], "optB88-vdW": [-0.7, 0.51, 7.4, 8.3, 9.0], "RPBE": [-0.93, 0.52, 7.4, 8.3, 9.0], "bonds_at_the_saddle": "Nb–Br 3.48 Å, Br–Si 3.39 Å", "log10_prefactor": 12.9}, {"step": "NbBr5* → NbBr5(g)", "rev-vdW-DF2": [2.9, 2.9, -11.9, -6.7, -3.1], "r²SCAN+rVV10": [2.97, 2.97, -12.7, -7.4, -3.7], "optB88-vdW": [2.74, 2.74, -10.2, -5.3, -1.9], "RPBE": [1.08, 1.08, 7.4, 9.2, 10.5], "log10_prefactor": 18.7}], "SiH4*": [{"step": "SiH4* → SiH3* + H*", "values": "as above"}, {"step": "SiH4* → SiH4(g)", "rev-vdW-DF2": [0.85, 0.85, 7.3, 8.8, 9.9], "r²SCAN+rVV10": [0.91, 0.91, 6.7, 8.3, 9.4], "optB88-vdW": [0.69, 0.69, 9.1, 10.3, 11.1], "RPBE": [0.22, 0.22, 13.0, 13.1, 13.1], "log10_prefactor": 16.3}, {"step": "SiH4* + Br* → SiH3* + HBr*", "note": "Its top isn't a converged saddle, but is held where a learned potential's was.", "rev-vdW-DF2": [1.25, -5.3, -2.0, 0.4], "r²SCAN+rVV10": [1.33, 1.86, -5.7, -2.3, 0.1], "optB88-vdW": [1.13, 1.78, -4.8, -1.6, 0.7], "RPBE": [0.99, 1.72, -4.2, -1.1, 1.1], "log10_prefactor": 14.0}]}, "the_precursor_alone": {"about": "One dose and purge of the precursor on the clean face at 400 °C, in rev-vdW-DF2's simulation.", "gases_given_off_less_taken_up_per_nm2": {"NbBr4(g)": 230, "NbBr5(g)": -230, "Br2(g)": 87, "SiBr2(g)": 6.0, "SiBr4(g)": 4.0, "Br(g)": 0.072}, "left_on_each_nm2": {"Br*": 6.5}, "doubt": "For its gases to leave at 400 °C, the model's crowding has to weaken their binding: Br2's by at least 1.8 eV. On a real face they may stay, or react in another way.", "one_of_its_routes": "NbBr5(g) → NbBr4(g) + 1/2 Br2(g)", "steps": [{"step": "NbBr5(g) → NbBr5*", "values": "as above"}, {"step": "NbBr5* → NbBr4* + Br*, with no saddle by assumption", "values": "as above"}, {"step": "NbBr4* → NbBr4(g)", "rev-vdW-DF2": [3.36, 3.36, -16.3, -10.3, -6.1], "r²SCAN+rVV10": [3.32, 3.32, -15.8, -9.9, -5.7], "optB88-vdW": [3.16, 3.16, -14.2, -8.5, -4.6], "RPBE": [1.64, 1.64, 2.0, 4.8, 6.8], "log10_prefactor": 19.3}, {"step": "2 Br* → Br2(g)", "times": "1/2", "note": "No minimum was found for Br2*, whose pieces stand for it.", "rev-vdW-DF2": [4.04, 4.04, -26.6, -19.3, -14.2], "r²SCAN+rVV10": [4.4, 4.4, -30.5, -22.5, -16.9], "optB88-vdW": [4.01, 4.01, -26.3, -19.0, -13.9], "RPBE": [3.23, 3.23, -18.0, -12.2, -8.1], "log10_prefactor": 16.2}]}, "by_thermodynamics": {"about": "Each reactant's most favourable overall reaction by itself or with the film, whatever its rate, among the calculated solids and this network's gases, by rev-vdW-DF2's free energy at 300 °C.", "NbBr5": {"reaction": "1.321 NbSi2(s) + NbBr5(g) → 0.4643 Nb5Si3(s) + 5/4 SiBr4(g)", "electronic energy, and free energy at 200, 300 and 400 °C with each gas at 1 bar, in eV": {"rev-vdW-DF2": [-0.17, -0.28, -0.3, -0.32], "r²SCAN+rVV10": [-0.36, -0.48, -0.5, -0.52], "optB88-vdW": [-0.18, -0.3, -0.32, -0.34], "RPBE": [-0.28, -0.39, -0.41, -0.43]}, "agreement": "The functionals agree on the sign at 300 °C, where they differ by up to 0.20 eV, or 52% of its mean size."}, "SiH4": {"reaction": "SiH4(g) → Si(s) + 2 H2(g)", "electronic energy, and free energy at 200, 300 and 400 °C with each gas at 1 bar, in eV": {"rev-vdW-DF2": [-0.24, -0.74, -0.84, -0.94], "r²SCAN+rVV10": [-0.18, -0.69, -0.78, -0.88], "optB88-vdW": [-0.2, -0.7, -0.8, -0.9], "RPBE": [0.0, -0.51, -0.6, -0.7]}, "agreement": "The functionals agree on the sign at 300 °C, where they differ by up to 0.24 eV, or 32% of its mean size."}}, "decomposition_in_the_gas": {"method": "Single points in Gaussian bases in our DFT code, on PBE0-D3(BJ) structures, for the single steps that a search with the learned potential OrbMol-v2 found likeliest. Saddles have transition-state theory's rates, and bonds that break without one a ceiling, from rejoining at every collision. The rates are for 10 Pa of the vapour in 100 Pa of N2, and are forward ones alone, so less is lost where the products rejoin. Surfaces, chains and routes of several steps aren't counted, and can be far faster. Against 5 measured rates of silanes' and aluminium alkyls' eliminations at high pressure, the rates were off by a mean factor of 18.1 in ωB97M-V, 19.8 in PBE0-D3(BJ) and 86.0 in r²SCAN-D4. As free-energy barriers, in ωB97M-V, 8 differences between them of over 0.2 eV (0.68 on average) were 29% off, and 100% had the right sign. So ωB97M-V missed our pass mark (tenfold, with differences under 50% off and 85% right in sign). No transition metal's rate was checked, nor the slowing at low pressure. These rates aren't in the simulation.", "NbBr5": {"fastest_at_400_°C": "NbBr5 → NbBr4 + Br", "doubts": ["Some of these results are doubtful; see the notes after them."], "log10 of a ceiling on the calculated channels' forward rate per second at 200, 300 and 400 °C": {"ωB97M-V": [-3.3, -0.5, 1.4], "PBE0-D3(BJ)": [-6.2, -2.6, -0.3], "r²SCAN-D4": [-8.3, -4.1, -1.5], "ωB97M(2)": [-6.5, -2.8, -0.4], "CCSD(T)": [-5.9, -2.4, -0.1]}, "notes_on_the_results": {"doubts": ["ωB97M-V's energy of NbBr5 → NbBr4 + Br is 27 kJ/mol below CCSD(T)'s 224 (both electronic), so the main value is unsure."]}}, "SiH4": {"fastest_at_400_°C": "SiH4 → SiH2 + H2", "doubts": ["This molecule is one of the check's. At 837 °C and high pressure, ωB97M-V's rate for single molecules is 7.4 times too slow."], "log10 of the calculated channels' forward rate per second at 200, 300 and 400 °C": {"ωB97M-V": [-13.9, -9.4, -6.3], "PBE0-D3(BJ)": [-14.8, -10.2, -6.9], "r²SCAN-D4": [-15.2, -10.5, -7.2], "ωB97M(2)": [-14.9, -10.2, -7.0], "CCSD(T)": [-14.4, -9.8, -6.7]}}}}, "simulated_growth": {"about": "Simulated every 25 °C. Growth is the metal's atoms a nm² in the last cycle, and counts from 0.15. It's unlimited, as in chemical vapour deposition, if it's over 30 or if a dose of the precursor by itself still deposits over a quarter as much after 200 to 1,900 s of it, on the shared steps, which lack any traps or routes that this cycle's add. That deposit may then still be changing, by tenfold or more. What one reactant deposits otherwise is named at about that share, and etching is a net loss of the metal. Such rates assume an endless supply of gas. Self-limited growth needn't be saturated, since the cycle may clear the residues that stop a reactant by itself. A window is where growth is self-limited, the metal's share of the deposit is within 9 at.% of the film's, the precursor doesn't go on depositing with its residues, and no foreign solid is named. One is named only if it's favoured at the end of every dose (in unlimited growth, of the precursor's), among the elements and the incomplete set of compounds, nearly all binary, that were calculated. The face also has to hold over one atom a nm² of each of its foreign elements, even if only in whole ligands, so a solid may be favoured within a window too. Of several, the one that gains most for each of its atoms is named, though another may be more stable. Where the cycles swing, and no solid passes that test in all of them, one that passes it in over half of them is named. All four functionals put every checked deposition from a halide, a carbonyl or RuO4 too far uphill, by about half of its enthalpy's mean size, so a lack of growth, or etching, may be false even where they agree.", "doubt": "NbBr4 leaves as fast as its vapour pressure in the model allows at 50 to 100 °C in rev-vdW-DF2; 50 to 75 °C in r²SCAN+rVV10; 100 to 150 °C in optB88-vdW. That rate is an upper bound, and the pressure can be several powers of ten off, so any etching, onset or end of growth there is unsure. Whether the film grows up to 400 °C in rev-vdW-DF2 is reversed if a metal atom can join or leave the film with one halogen, as at a kink. In rev-vdW-DF2 at 175 to 400 °C a dose converts or removes nearly all of the main solid in the one layer within reach, so with a deeper reach it might go on. Near or below the simulated amounts of Br* and Si*, DFT's layers rebuild the face or react, so their saturation is unsure, and a real face may go on reacting. Whether rev-vdW-DF2 has a window rests on which adsorbates are assumed to crowd each other.", "rev-vdW-DF2": {"outcomes": {"50 °C": "no growth of NbSi2", "75 °C": "self-limited growth", "100 to 150 °C": "no growth of NbSi2", "175 to 650 °C": "etching; a dose converts or removes nearly all of the main solid within reach, so the amounts may depend on that assumed depth"}, "°C": [100, 150, 200, 250, 300, 350, 400], "Nb in a cycle": [0, 0, -1.7, -5.0, -5.0, -5.0, -5.0], "Si in a cycle": [0, 0, -3.5, -10, -10, -10, -10], "Nb from the precursor alone": [0, "etches all within reach", "etches all within reach", "etches all within reach", "etches all within reach", "etches all within reach", "etches all within reach"], "at_50_°C_where_the_cycles_give_no_growth": {"left_on_each_nm2": {"H*": 11, "NbBr*": 4.8, "SiH*": 3.9, "SiH2*": 0.14}, "most_limiting_step": "NbBr* → Nb* + Br*, in the dose and purge of SiH4. Its barrier on the bare face is 1.02 eV. Made ten times faster both ways, it raises the growth a few cycles later from 0.03 to 0.2, the most of 13 tried that pile up no residue. Over the last 20 of 200 more cycles the mean growth is 0.19 with that haste, and 0.03 without. It makes a bare adatom, which real growth may not need."}}, "r²SCAN+rVV10": {"outcomes": {"50 to 100 °C": "no growth of NbSi2", "125 to 150 °C": "no growth of NbSi2; a dose converts or removes nearly all of the main solid within reach, so the amounts may depend on that assumed depth", "175 to 650 °C": "etching; a dose converts or removes nearly all of the main solid within reach, so the amounts may depend on that assumed depth"}, "°C": [100, 150, 200, 250, 300, 350, 400], "Nb in a cycle": [0, -0.03, -1.5, -5.0, -5.0, -5.0, -5.0], "Si in a cycle": [-0.0094, -0.061, -2.9, -10, -10, -10, -10], "Nb from the precursor alone": [0, -0.063, "etches all within reach", "etches all within reach", "etches all within reach", "etches all within reach", "etches all within reach"], "at_150_°C_where_the_cycles_give_no_growth": {"left_on_each_nm2": {"H*": 3.9, "Si*": 3.2, "Br*": 2.7, "SiH*": 2.2}}}, "optB88-vdW": {"outcomes": {"50 °C": "no growth of NbSi2", "150 °C": "no growth of NbSi2", "175 to 650 °C": "etching; a dose converts or removes nearly all of the main solid within reach, so the amounts may depend on that assumed depth"}, "°C": [100, 150, 200, 250, 300, 350, 400], "Nb in a cycle": [1.2, 0, -2.9, -5.0, -5.0, -5.0, -5.0], "Si in a cycle": [2.4, 0, -5.7, -10, -10, -10, -10], "Nb from the precursor alone": [0, "etches all within reach", "etches all within reach", "etches all within reach", "etches all within reach", "etches all within reach", "etches all within reach"], "at_50_°C_where_the_cycles_give_no_growth": {"left_on_each_nm2": {"NbBr*": 4.8, "H*": 4.1, "SiH*": 3.9}, "most_limiting_step": "NbBr* → Nb* + Br*, in the dose and purge of SiH4. Its barrier on the bare face is 1.05 eV. Made ten times faster both ways, it raises the growth a few cycles later from 0.011 to 0.096, the most of 13 tried that pile up no residue. Over the last 20 of 200 more cycles the mean growth is 0.079 with that haste, and 0.011 without. It makes a bare adatom, which real growth may not need."}}, "RPBE": {"outcomes": {"50 to 75 °C": "no growth of NbSi2", "100 °C": "no growth of NbSi2; a dose converts or removes nearly all of the main solid within reach, so the amounts may depend on that assumed depth", "125 °C": "no growth of NbSi2", "150 to 175 °C": "etching", "200 to 650 °C": "etching; a dose converts or removes nearly all of the main solid within reach, so the amounts may depend on that assumed depth"}, "°C": [100, 150, 200, 250, 300, 350, 400], "Nb in a cycle": [-0.14, -0.39, -3.6, -5.0, -5.0, -5.0, -5.0], "Si in a cycle": [-0.27, -0.77, -7.3, -10, -10, -10, -10], "Nb from the precursor alone": ["etches all within reach", "etches all within reach", "etches all within reach", "etches all within reach", "etches all within reach", "etches all within reach", "etches all within reach"], "at_125_°C_where_the_cycles_give_no_growth": {"left_on_each_nm2": {"SiH*": 2.2, "H*": 2.0, "Si*": 1.9, "Br*": 1.9}}}, "rev-vdW-DF2, if every adsorbate crowds every other": {"50 to 75 °C": "no growth of NbSi2", "100 °C": "no growth of NbSi2, with solid Nb3Br8 favoured", "125 to 175 °C": "no growth of NbSi2", "200 °C": "no growth of NbSi2; a dose converts or removes nearly all of the main solid within reach, so the amounts may depend on that assumed depth", "225 to 425 °C": "etching; a dose converts or removes nearly all of the main solid within reach, so the amounts may depend on that assumed depth", "450 to 650 °C": "no growth of NbSi2"}, "rev-vdW-DF2, if a metal atom can join or leave the film with one halogen, as at a kink": {"50 °C": "self-limited growth, off the film's composition, with solid NbH2 (which is unstable to its elements at 300 °C, and so stands for an impure film) favoured", "75 °C": "self-limited growth, off the film's composition", "100 to 150 °C": "etching", "175 to 650 °C": "etching; a dose converts or removes nearly all of the main solid within reach, so the amounts may depend on that assumed depth"}}, "one_simulated_cycle": {"about": "Cycle 21 of rev-vdW-DF2's simulation at 75 °C, on each nm². Only the largest amounts are given.", "doses": [{"dose": "NbBr5", "gases_given_off_less_taken_up": {"NbBr5(g)": -2.4, "NbBr4(g)": 2.1, "SiH4(g)": 0.28, "H2(g)": 0.22}, "left_after_its_purge": {"H*": 8.4, "NbBr*": 3.3, "SiBr*": 2.7, "SiH*": 2.3, "NbBr3*": 0.9, "SiH2*": 0.05}, "change_in_solids": {"NbSi2(s)": -0.99, "Nb5Si3(s)": 0.2, "Nb3Si2(s)": 0.024}}, {"dose": "SiH4", "gases_given_off_less_taken_up": {"SiH4(g)": -4.4, "SiH3Br(g)": 3.6, "H2(g)": 2.7}, "left_after_its_purge": {"H*": 8.3, "SiH*": 3.9, "NbBr*": 3.4, "NbBr2*": 0.6, "Br*": 0.46, "SiH2*": 0.079}, "change_in_solids": {"NbSi2(s)": 1.3, "Nb5Si3(s)": -0.2, "Nb3Si2(s)": -0.023}}]}, "simulated_window_up_to_400_°C": {"rev-vdW-DF2": "75 °C", "r²SCAN+rVV10": "none", "optB88-vdW": "75 to 125 °C", "RPBE": "none", "agreement": "The functionals disagree on whether there is one.", "rev-vdW-DF2, if every adsorbate crowds every other": "none", "rev-vdW-DF2, if a metal atom can join or leave the film with one halogen, as at a kink": "none", "caveat": "Within rev-vdW-DF2's window, a long dose of the precursor by itself favours solid Nb3Br8. It might go on decomposing on that solid, which the model can't show, so a real window may end far lower."}}